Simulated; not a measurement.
{"formula": "Sr2Bi2O2S3", "space_group": "C2/m", "property": "point defect", "of": {"defect": "N on S's site", "site": ["S", "4i", 0.3705, 0, 0.2865]}, "method": {"name": "r²SCAN supercell at one k-point, searched from several starting structures in PBEsol, relaxed in VASP, given its energies by single points in our DFT code, corrected for its size, and set against HSE06's band edges", "program": "VASP 6.6.1 for the supercells' structures, with our DFT code for their energies, our DFT code for the band edges and the permittivity, and pydefect 0.10.1 for the correction", "known_error": "Twenty-four acceptors' levels were 0.26 eV from measured ones on average, and mostly too deep; formation energies were 0.5 eV off for Schottky and Frenkel pairs, nearly all in halides, and a like calculation of neutral oxygen vacancies was 0.8 eV off. All those tests but the oxygen vacancies' had VASP's energies for the supercells, and not our DFT code's. The cells weren't relaxed again in our DFT code, which would usually change the energies only slightly. A capture's relaxation and emission peak are more sensitive to that."}, "notes": ["N₂ and O₂ are taken as no richer than at 1000 K and 1 bar, and all else is at 0 K.", "The remaining notes are on the crystal's structure and ground state.", "Without spin–orbit coupling, the gap in r²SCAN of a compound of Pb, Bi or Po can be far wider than the real one, as it is in PbTe and Bi₂Te₃.", "With spin–orbit coupling a gap in r²SCAN is usually too narrow, so it needn't be nearer the real one than the gap without."], "caution": "Some of these results are doubtful; see the notes after them.", "structure": {"cell": {"a": 13.143, "b": 3.981, "c": 9.514, "beta": 124.19}, "sites": [["Sr", "4i", 0.0981, 0, 0.3913], ["Bi", "4i", 0.3079, 0, 0.8642], ["O", "4i", 0.313, 0, 0.6509], ["S", "2a", 0, 0, 0], ["S", "4i", 0.3705, 0, 0.2865]], "relaxed_in": "r²SCAN", "starting_structure": "a calculated one, made by putting other elements into a structure from the Materials Project or the Crystallography Open Database and relaxing it with the learned potential PET-OMat"}, "values": {"host_band_gap_eV": 2.08, "stable_charges": null, "transition_levels": [{"charges": "0/-1", "above_valence_band_eV": null, "below_conduction_band_eV": null}], "formation_energy_with_fermi_level_at_valence_band_top_eV": {"+1": null, "0": 4.1, "-1": 4.41}, "formation_energy_with_fermi_level_in_mid_gap_eV": 3.37, "growth_for_these_energies": {"favours_the_defect": "most", "chemical_potentials_from_elements_at_0_K_eV": {"N": -1.03, "S": -0.77}, "in_equilibrium_with": ["elemental Bi", "N₂ gas at 1000 K and 1 bar", "solid SrS from the Materials Project", "solid SrSO₄ from the Materials Project"]}, "unpaired_electrons": {"0": 1, "-1": 0}, "capture_of_a_carrier": {"charge_before": 0, "captures": "electron", "zero_phonon_line_eV": 1.77, "relaxation_energy_eV": 0.65, "mean_phonon_energy_meV": 35, "huang_rhys_factor": null, "classical_barrier_to_nonradiative_capture_eV": null, "emission_peak_if_radiative_eV": 1.12, "emission_width_at_300_K_eV": 0.46}}, "ground_state": {"method": "r²SCAN", "program": "our DFT code", "energy_above_hull_meV_per_atom": 0, "magnetic_order": "none"}, "notes_on_the_results": {"notes": ["Charges from +1 to −1 were calculated, in a supercell of 54 atoms whose images lie 10.0 Å apart. There, at one mean-value k-point, away from Γ, VASP relaxed ten defect structures with PBEsol, and then, with r²SCAN, the best at each charge that the defect held. A relaxation stops, often at its first step in the second functional, once it is predicted to gain under 4 meV more in the first or 8 meV in the second, and that gain is counted. One that runs out of steps may have up to 50 meV left. The size correction (after Kumagai and Oba) uses a static permittivity of 12 to 109 by axis. Of two sites it is on the one that is lowest at a charge of −1, by 0.02 eV in PBEsol. Its other charges were started only there, and on another site its levels may differ.", "Aligned by the mean electrostatic potential, HSE06's valence-band top lies 0.25 eV below r²SCAN's, and its conduction-band bottom 0.04 eV above r²SCAN's, whose gap is 1.78 eV with the supercell's settings. These values leave out spin–orbit coupling, which narrows the ground state's gap by 0.47 eV. Unless it is said below, a deep level stays put while those edges move, so its depth changes by that edge's shift.", "The formation energies and levels are from single points in our DFT code with r²SCAN, at the same k-point, on the structures that VASP relaxed: the perfect cell's and the defect's at charges of +1, 0 and −1, and also as the trapped hole distorts it. The elements' energies are our DFT code's too, as the chemical potentials are. The structures, the spins, the orbitals that decide which states count and the relaxation that follows a capture are VASP's. So are r²SCAN's own gap and band edges above.", "At a charge of −1, it has 2 Bi at 2.18 Å, where S had 2 Bi at 2.78 Å and 4 Sr at 3.25 to 3.48 Å (of which 4 Sr are now 3.48 to 3.87 Å away), and lies 0.5 Å off the site. At a charge of 0, with one unpaired electron and 75% of the atoms' spin on one N, it has 2 Bi at 2.29 Å, where S had 2 Bi at 2.78 Å and 4 Sr at 3.25 to 3.48 Å (of which 4 Sr are now 3.55 to 3.73 Å away), and lies 0.4 Å off the site.", "At a charge of 0 the defect can capture an electron from the conduction-band bottom, which frees 1.77 eV. The atoms then move, by 3.1 amu^½ Å in mass-weighted distance, and give 0.65 eV to phonons, so the emission peaks at 1.12 eV. Of that relaxation, 0.23 eV is the correction for the cell's size, mostly for the ions' polarisation beyond it. The motion and its forces are only those within the cell. By the forces that set off that motion, the phonons' mean energy is 35 meV. That makes the band 0.36 eV wide at half its height in the cold, and 0.46 eV at 300 K. The classical barrier to capture and the Huang–Rhys factor are too sensitive to the small forces that were left on the initial structure to be given. Any error in HSE06's gap passes into these energies. Stiff modes rule the phonons' mean energy, so a Huang–Rhys factor made from it would be a lower bound. In our tests in GaN, this method's emission peaks were 0.15 to 0.9 eV too low.", "At a charge of +1, where it isn't stable, the last carriers may be the band's own, which only so small a cell holds near the defect. Only the nearest neighbours are listed, so longer bonds may be left out.", "With two or more holes, this defect may have a lower structure than the search found, since the atoms around it can then bond or move in more ways than were tried. So the values that this is likeliest to change aren't given, and the others are for the structures that were found."]}, "run_times": {"this_property": ["Our DFT code, r²SCAN single point, 6 runs: from 7 s (9 atoms, 48 k-points) to 45 s (54 atoms, 1 k-point, spin-polarised) on 4 vCPUs, summing to 2.5 min.", "Our DFT code, HSE06 single point with band energies (9 atoms, 54 k-points, bands at 4 k-points): 1.7 min on 16 vCPUs (Intel Xeon).", "Our DFT code, r²SCAN single point with band energies (9 atoms, 108 k-points, bands at 4 k-points): 9 s on 4 vCPUs (Intel Xeon 6975P-C).", "Our DFT code, r²SCAN DFPT Γ-point phonons, permittivity and Born charges with their ground state (9 atoms, 81 k-points, further k-points of its own for the field's response): 54 s on 16 vCPUs (AMD EPYC).", "Our DFT code, r²SCAN DFPT Γ-point phonons with their ground state (9 atoms, 300 k-points): 41 s on 16 vCPUs (AMD EPYC).", "pydefect, finite-size charge corrections, 16 runs: 2 to 4 s each on 4 vCPUs, summing to 37 s.", "Our DFT code, r²SCAN single point with band energies (9 atoms, 108 k-points, bands at 16 k-points): 11 s on 4 vCPUs (Intel Xeon).", "Its runs, timed or not, include those on the perfect crystal, and any on an element, but not those behind its hull of competing phases."]}}